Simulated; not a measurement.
{"material": "amorphous Al₆₄Ti₁₆Hf₁₃La₇ oxide", "family": "amorphous high-κ oxides", "design": {"base": "Al", "second": "Hf", "second_percent": 13, "third": "Ti", "third_percent": 16, "fourth": "La", "fourth_percent": 7, "nitrogen": 0}, "nominal_atomic_percent": {"Al": 24.2, "Hf": 4.91, "La": 2.65, "O": 62.19, "Ti": 6.05}, "method": "The learned potential PET-MAD-S 1.6 cooled 6 melts of about 100 atoms (starting temperature 2800 to 3600 K) at 63 to 80 K/ps, with its pressure corrected to DFT's, to 45% of their starting temperature, and then to 300 K in a few ps. r²SCAN+rVV10 then relaxed each glass's atoms and volume at 0 K. Springs kept the hot anions from pairing. So fast a quench leaves more disorder than a real glass has, and the composition may really crystallise or unmix. VASP then calculated the cells in r²SCAN+rVV10 at one k-point, without spin. A cell counts as relaxed if no force is over 0.15 eV/Å. A learned potential proposes how the ions follow a strain or a field, and directions in which it slides are pinned. That can leave one cell's modulus a fifth too high. The moduli are Voigt's averages, an upper bound. Neighbours are counted within 1.32 times the cation's usual distance to its three nearest anions, and their means are over the cations. The mean bond length averages each kind of bond's median. The formation energy is from the elements' crystals and molecules, whose runs had their own cutoff and k-meshes, with no correction. The electrons' responses are plain r²SCAN's. The spectrum is of independent electrons on a finer mesh, with the empty bands raised by HSE06's shift. Tauc's line is fitted where α is 30,000 to 200,000 per cm, and no gap is given where it ends well below the cells' lowest transitions. The index is at 633 nm, from ε∞ in a finite field, with that spectrum's dispersion.", "check_against_measurements": {"summary": "Against measurements on dense films and bulk glasses of oxides and oxynitrides, this method's mean error, and its root-mean-square error in a change, were: density 1% low and 5% (45 cases); Young's modulus 18% low and 21% (29 cases); index 1% high and 3% (34 cases); dielectric constant κ 3% low and 37% (76 cases); Tauc gap 13% low and 23% (31 cases, and 1 with no value). Over amorphous materials of all sorts, they were 1% high and 2% for 50 bond lengths, and 1% high and 13% for 53 coordination numbers. No formation energy or thermal conductivity was compared.", "properties": {"density": {"bar": "met", "least_change_taken_as_resolved": "12%"}, "Young's modulus": {"bar": "missed, with an error in a change of 21% (23% among films), against a bar of 11% and 64% for predicting no change", "least_change_taken_as_resolved": "26%"}, "refractive index": {"bar": "missed, with an error in a change of 4.1% among films, against a bar of 3.5% and 19% for predicting no change", "least_change_taken_as_resolved": "7%"}, "dielectric constant κ": {"bar": "missed, with an error in a change of 37% (45% among films), against a bar of 15% and 90% for predicting no change", "least_change_taken_as_resolved": "57%"}, "Tauc gap": {"bar": "missed, with an error in a change of 23%, against a bar of 9% and 39% for predicting no change", "least_change_taken_as_resolved": "26%"}, "mean bond length": {"bar": "missed, with an error in a change of 2.7% among films, against a bar of 2% and 22% for predicting no change", "least_change_taken_as_resolved": "4%"}, "mean coordination number": {"bar": "missed, with an error in a change of 13% (15% among films), against a bar of 10% and 69% for predicting no change", "least_change_taken_as_resolved": "17%"}}}, "density_g_per_cm3": {"mean": 4.656, "standard_error": 0.071, "cells": 6}, "youngs_modulus_gpa": {"mean": 146.735, "standard_error": 8.812, "cells": 6}, "refractive_index": {"mean": 1.909, "standard_error": 0.009, "cells": 4}, "static_dielectric_constant": {"mean": 14.59, "standard_error": 0.83, "cells": 4}, "tauc_gap_ev": {"mean": 4.432, "standard_error": 0.042, "cells": 4}, "mean_coordination": {"mean": 5.281, "standard_error": 0.06, "cells": 6}, "mean_bond_length_angstrom": {"mean": 1.963, "standard_error": 0.005, "cells": 6}, "formation_energy_ev_per_atom": {"mean": -3.353, "standard_error": 0.003, "cells": 6}, "reuss_lower_bound_on_youngs_modulus_gpa": 129.568, "neighbours": {"Al": {"O": {"number": 4.712, "median_distance_angstrom": 1.818}}, "Hf": {"O": {"number": 6.267, "median_distance_angstrom": 2.102}}, "La": {"O": {"number": 7.938, "median_distance_angstrom": 2.559}}, "O": {"Al": {"number": 1.835, "median_distance_angstrom": 1.818}, "Hf": {"number": 0.501, "median_distance_angstrom": 2.102}, "La": {"number": 0.339, "median_distance_angstrom": 2.559}, "Ti": {"number": 0.536, "median_distance_angstrom": 1.952}}, "Ti": {"O": {"number": 5.583, "median_distance_angstrom": 1.952}}}, "spectrum": {"note": "Near and below the gap it includes the defect states that so fast a quench leaves.", "photon_energy_ev": [3.4, 3.9, 4.4, 4.9, 5.4, 5.9, 6.4, 6.9, 7.4], "epsilon_2": [0.0, 0.0, 0.004, 0.176, 0.709, 1.309, 1.81, 1.847, 2.173]}, "notes_on_the_results": {"remarks": ["HSE06's highest filled and lowest empty levels at Γ, which may be a defect's, lie 4.27, 4.29, 4.53, 4.36 eV apart in the cells. It puts the six levels on each side of the gap 1.30 eV further apart, on average, than r²SCAN does.", "Tauc's line is fitted to the cells' mean r²SCAN spectrum of independent electrons, raised by that much, where α is 30,000 to 200,000 cm⁻¹. α first reaches 10,000 cm⁻¹ at 4.75 eV and 100,000 cm⁻¹ at 5.50 eV.", "The cells' own indices are 1.922, 1.922, 1.906, 1.886, and those cells' mean density is 4.724 g/cm³."]}, "run_times": ["melt and quench on the learned potential PET-MAD-S 1.6 (with VASP's single points, to correct its pressure), 6 runs (98 to 103 atoms): 3,074 to 3,385 s each on 4 vCPUs (Intel Xeon).", "r²SCAN+rVV10 relaxation in VASP, 6 runs (98 to 103 atoms): 335 to 1,480 s each on 16 vCPUs (AMD EPYC).", "r²SCAN response to a field in VASP, 4 runs (98 to 103 atoms): 1,282 to 2,610 s each on 16 vCPUs (AMD EPYC).", "r²SCAN+rVV10 force constants in VASP, 4 runs (98 to 103 atoms): 525 to 989 s each on 16 vCPUs (AMD EPYC, Intel Xeon).", "r²SCAN+rVV10 elastic constants in VASP, 6 runs (98 to 103 atoms): 1,118 to 3,062 s each on 16 vCPUs (AMD EPYC, Intel Xeon).", "HSE06 levels in VASP, 4 runs (98 to 103 atoms): 150 to 390 s each on 16 vCPUs (AMD EPYC, Intel Xeon).", "r²SCAN optical spectrum in VASP, 4 runs (98 to 103 atoms): 483 to 1,212 s each on 16 vCPUs (AMD EPYC, Intel Xeon)."]}